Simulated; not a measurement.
{"formula": "LaP", "space_group": "Fm-3m", "property": "relaxed structure and ground state", "method": {"name": "PBE", "program": "VASP 6.6.1", "in_general": "The crystal is relaxed with density functional theory in VASP, a plane-wave PAW code, using PBE, a GGA functional, with spin. DFT starts from a learned potential's guess (PET-MAD or PET-OMat) where that lies near the starting structure, and from the starting structure too where the guess goes far. A few collinear magnetic orders are tried wherever a moment survives, and the relaxation keeps the starting symmetry unless such an order lowers it. All this is at 0 K, for perfectly ordered crystals, without zero-point energy, spin–orbit coupling, a Hubbard U or long-range dispersion forces. VASP gives the energies, forces and stresses, and our own optimiser moves the atoms and the cell, with the stress corrected for the finite cutoff."}, "structure": {"cell": {"a": 6.052}, "sites": [["La", "4a", 0, 0, 0], ["P", "4b", 0.5, 0.5, 0.5]], "relaxed_in": "PBE", "starting_structure": "a measured one from the Crystallography Open Database", "before_relaxation": {"space_group": "Fm-3m", "cell": {"a": 6.025}, "sites": [["La", "4a", 0, 0, 0], ["P", "4b", 0.5, 0.5, 0.5]]}}, "values": {"volume_Å3_per_atom": 27.71, "density_g_per_cm3": 5.09, "formation_energy_eV_per_atom": -1.594, "band_gap_eV": 0.0, "magnetic_order": "none"}, "measured": ["Measured at an unlisted temperature: a = 6.025 Å (Meng and Ren, Journal of Solid State Chemistry 95, 346, 1991; COD 1538844). The relaxed volume is 1.4% larger."], "notes_on_the_results": {"notes": ["Relaxed LaP: space group Fm-3m, 2 atoms in the primitive cell, 27.71 Å³ per atom, 5.09 g/cm³", "Neighbours: La has 6 P at 3.03 Å [LaP₆ octahedron]. P has 6 La at 3.03 Å.", "Formation energy: −1.594 eV per atom, from double hcp La (space group P6_3/mmc) and black P (space group Cmce; measured enthalpies usually start from red P or else from white P, which lies higher).", "Magnetism: no moments. No lower state came from starting with parallel spins.", "Band gap (PBE): none, as the valence and conduction bands overlap, by at least 0.13 eV. The density of states at the Fermi level, averaged over about 0.1 eV, is 0.05 per eV per atom."]}, "run_times": {"this_calculation": ["VASP, PBE single point, 3 runs (2 atoms, light settings): from 9 s (9×9×9 k-mesh) to 13 s (5×5×5 k-mesh, spin-polarised) on 16 vCPUs (AMD EPYC), summing to 34 s.", "The learned potential PET-OMat, finite-difference Hessian to precondition DFT's relaxation, 2 runs (2 atoms): 5 s each on 4 vCPUs (AMD EPYC).", "VASP, PBE relaxation, 2 runs (2 atoms, 2 steps): 13 s (1,024 k-points) and 16 s (2,000 k-points) on 16 vCPUs.", "VASP, PBE single point with band energies (2 atoms, 9×9×9 k-mesh, bands at 311 k-points): 25 s on 16 vCPUs (AMD EPYC).", "Together these used 24 vCPU-minutes."]}}